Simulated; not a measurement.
{"formula": "RbBe2P3O10", "space_group": "C2/c", "property": "electronic permittivity and Born charges", "method": {"name": "HSE06 perturbation theory, with the ions held, on the structure from r²SCAN", "program": "dft", "known_error": "In our tests of HSE06 on 19 crystals without moments, the electronic permittivity was typically 2% from the measured one, and at worst 35% too low."}, "notes": ["The indices and the reflectance, at normal incidence, hold well below the gap and above the vibrations, and the polarisability is by Clausius and Mossotti's relation. A single permittivity is a mean over directions, and the single index and the reflectance follow from the mean electronic permittivity. The principal indices are listed lowest first, and the birefringence is their spread.", "Tensors have x along a and y in the plane of a and b, and a Born tensor is that of the atom at its site's listed position, with a row for each direction of the field. An element's sites are numbered in the structure's order.", "The structure's stability wasn't tested in HSE06.", "The remaining notes are on the crystal's structure and ground state.", "The gap in r²SCAN is typically 20 to 30% too narrow, by our tests."], "values": {"electronic_permittivity": 2.26, "refractive_index": 1.5, "principal_refractive_indices": [1.492, 1.511, 1.512], "birefringence": 0.019, "reflectance_below_the_gap": 0.041, "electronic_polarisability_Å3_per_formula_unit": 15.0, "electronic_permittivity_tensor": [[2.28, 0, 0.01], [0, 2.28, 0], [0.01, 0, 2.23]], "born_charges_e": [{"site": "Rb", "mean": 1.29, "tensor": [[1.29, 0, 0.03], [0, 1.32, 0], [0.06, 0, 1.25]]}, {"site": "Be", "mean": 2.0, "tensor": [[1.83, 0.38, 0.05], [0.28, 2.07, -0.07], [0.07, -0.19, 2.1]]}, {"site": "P1", "mean": 3.25, "tensor": [[3.97, 0, 0.04], [0, 3.19, 0], [0.54, 0, 2.59]]}, {"site": "P2", "mean": 3.36, "tensor": [[3.38, -0.45, -0.03], [-0.35, 3.46, 0.25], [-0.31, 0.01, 3.23]]}, {"site": "O1", "mean": -1.58, "tensor": [[-2.19, 0.95, -0.05], [0.81, -1.47, -0.06], [-0.15, -0.02, -1.07]]}, {"site": "O2", "mean": -1.45, "tensor": [[-1.79, -0.17, -0.52], [-0.24, -1.29, -0.32], [-0.55, -0.23, -1.28]]}, {"site": "O3", "mean": -1.53, "tensor": [[-1.11, -0.17, 0.12], [-0.27, -1.52, 0.39], [0.26, 0.5, -1.97]]}, {"site": "O4", "mean": -1.59, "tensor": [[-1.43, 0.66, 0.53], [0.6, -1.7, -0.54], [0.44, -0.45, -1.64]]}, {"site": "O5", "mean": -1.47, "tensor": [[-1.33, -0.2, -0.13], [-0.13, -1.81, -0.49], [-0.05, -0.42, -1.29]]}]}, "structure": {"cell": {"a": 12.213, "b": 8.715, "c": 8.956, "beta": 117.4}, "sites": [["Rb", "4e", 0, 0.2001, 0.25], ["Be", "8f", 0.2438, 0.0438, 0.0623], ["P", "4e", 0, 0.6188, 0.25], ["P", "8f", 0.1828, 0.1849, 0.7467], ["O", "8f", 0.0486, 0.2709, 0.6523], ["O", "8f", 0.106, 0.4727, 0.8763], ["O", "8f", 0.1707, 0.0675, 0.8625], ["O", "8f", 0.1955, 0.115, 0.6018], ["O", "8f", 0.2246, 0.1893, 0.1629]], "relaxed_in": "r²SCAN", "starting_structure": "a measured one from the Crystallography Open Database"}, "ground_state": {"method": "r²SCAN", "program": "dft", "energy_above_hull_meV_per_atom": 0, "magnetic_order": "none"}, "run_times": {"this_property": ["HSE06 single point (32 atoms, 9 k-points): 24 s on 16 vCPUs (Intel Xeon).", "HSE06 DFPT permittivity and Born charges with their ground state (32 atoms, 9 k-points, further k-points of its own for the field's response): 1.9 min on 16 vCPUs (Intel Xeon).", "Together these used 37 vCPU-minutes."]}}